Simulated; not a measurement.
{"formula": "HfS2", "space_group": "R-3m", "property": "point defect", "of": {"defect": "S vacancy", "site": ["S", "6c", 0, 0, 0.2106]}, "method": {"name": "HSE06 supercell at one k-point, with the atoms held where r²SCAN+rVV10 left them after a search in PBEsol, and corrected for its size", "program": "VASP 6.6.1, with our DFT code for the band gap and the permittivities, and pydefect 0.10.1 for the correction", "known_error": "Seven anion vacancies' levels were 0.5 eV from measured ones on average."}, "notes": ["Charges from +2 to −2 were calculated, in a supercell of 48 atoms whose images lie 9.6 Å apart. There, at one mean-value k-point, away from Γ, VASP relaxed twelve defect structures with PBEsol, and then, with r²SCAN+rVV10, the best at each charge that the defect held. A relaxation stops, often at its first step in the second functional, once it is predicted to gain under 4 meV more in the first or 8 meV in the second, and that gain is counted. One that runs out of steps may have up to 50 meV left. The size correction (after Kumagai and Oba) uses a static permittivity of 5 to 36 by axis. Of two sites it is on the one that is lowest at a charge of +2, by 0.04 eV in PBEsol. Its other charges were started only there, and on another site its levels may differ.", "VASP then ran HSE06 on three of the defect's structures and on the perfect cell, with the atoms held. Those are the states that were stable in r²SCAN or might become so, and the hybrid hasn't tested any other charge. The valence-band top is the perfect cell's highest level, moved by r²SCAN's step from its k-point to the true top, and the gap of 1.8 eV is HSE06's by our DFT code. These values leave out spin–orbit coupling, which hardly changes the ground state's gap.", "The remaining notes are on the crystal's structure and ground state.", "The gap in r²SCAN+rVV10 is typically 20 to 30% too narrow, by our tests."], "caution": "Some of these results are doubtful; see the notes after them.", "structure": {"cell": {"a": 3.632, "c": 35.655}, "sites": [["Hf", "6c", 0, 0, 0.0824], ["S", "6c", 0, 0, 0.2106], ["S", "6c", 0, 0, 0.3755]], "relaxed_in": "r²SCAN+rVV10", "starting_structure": "a calculated one from the Alexandria database"}, "values": {"host_band_gap_eV": 1.82, "stable_charges": [2, 1, 0], "further_charges_may_be_stable": true, "transition_levels": [{"charges": "+2/+1", "above_valence_band_eV": 1.48, "below_conduction_band_eV": 0.34}, {"charges": "+1/0", "above_valence_band_eV": null, "below_conduction_band_eV": null}]}, "ground_state": {"method": "r²SCAN+rVV10", "program": "our DFT code", "energy_above_hull_meV_per_atom": 0, "magnetic_order": "none"}, "notes_on_the_results": {"notes": ["As the Fermi level rises through the gap, the defect's charge goes from +2 to +1, then 0. (+2/+1) lies 1.48 eV above the valence-band top and 0.34 eV below the conduction-band bottom. (+1/0) isn't settled: at a charge of 0, a further electron may well be held like the one before it, but this method can't show by how much. It isn't known whether the defect can turn negative.", "Counting from the valence-band top, the study from r²SCAN+rVV10's energies, in the same gap, has (+2/+1) at 1.46 eV; (+1/0) not settled.", "At a charge of +2, its 3 nearest Hf (at first 2.54 Å away) move about 0.35 Å outwards. At a charge of +1, with one unpaired electron and 92% of the atoms' spin on eight Hf, its 3 nearest Hf (at first 2.54 Å away) move about 0.35 Å outwards.", "These further numbers aren't settled. By HSE06's own states, at +2, +1 and 0, (+1/0) lies 0.03 eV inside the conduction band."]}, "run_times": {"this_property": ["Our DFT code, r²SCAN single point, 2 runs (6 atoms): 6 s (100 k-points) and 9 s (338 k-points) on 4 vCPUs (AMD EPYC).", "Our DFT code, r²SCAN single point with band energies, 4 runs (6 atoms): from 6 s (100 k-points, bands at 39 k-points) to 9 s (100 k-points, bands at 61 k-points) on 4 vCPUs (AMD EPYC), summing to 29 s.", "Our DFT code, HSE06 single point with band energies, 2 runs (6 atoms, 128 k-points): 23 s (bands at 1 k-point) and 40 s (bands at 2 k-points) on 16 vCPUs (AMD EPYC).", "Our DFT code, r²SCAN DFPT Γ-point phonons, permittivity and Born charges with their ground state (6 atoms, 128 k-points, further k-points of its own for the field's response): 25 s on 16 vCPUs (AMD EPYC).", "pydefect, finite-size charge corrections, 15 runs: 2 to 4 s each on 4 vCPUs, summing to 42 s.", "Its runs, timed or not, include those on the perfect crystal, and the semilocal search for the defect's structures."]}}